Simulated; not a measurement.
{"formula": "Sr2CoO2Cl2", "space_group": "I4/mmm", "property": "lattice thermal conductivity", "of": {"temperature_K": 600}, "method": {"name": "the phonons' Boltzmann equation with three-phonon, four-phonon and isotope scattering but none by spins, and wave-like tunnelling between branches, on forces from r²SCAN+U", "program": "The DFT code, phono3py 4.13 and FourPhonon 1.3, with our own scripts for the force constants", "known_error": "In our test of r²SCAN near 300 K on 7 crystals with such strongly damped phonons, it was typically a factor of 1.4 from the measured value, and mostly too low. None of those was a metal or a magnet, or held hydrogen."}, "notes": ["The crystal is taken as perfectly ordered, and any mixing of its elements on one kind of site, as in a solid solution, would usually lower the conductivity, and greatly if their masses differ widely.", "The conductivity is a mean over directions, for the perfect lattice as it is at 0 K, whether or not that survives to this temperature.", "The force constants were fitted to the forces in 50 randomly displaced supercells, with Born charges found by perturbation theory with PBEsol+U, on the crystal as relaxed in that, with a U of 3.32 eV on Co.", "The strongest bonds set the cubic forces' share, which says little of a loosely held atom.", "The carriers' medians are weighted by the heat that each mode carries, and that of the free path needn't be the product of the other two. These medians follow whichever modes still carry the heat, so more scattering can raise them.", "The carriers' speed along a direction is only its part that way, and the figures that name no direction are of the mean.", "Branches are counted from the lowest at each wavevector.", "The phonons' mesh has 1,350 wavevectors, and a listed mode's share of the heat is that of all its equivalent wavevectors together. The modes nearest Γ also stand for the longer waves that the mesh misses, so their shares, and those of the lowest frequencies, depend on the mesh. The four-phonon rates are sampled at random, so the lifetime and share of a mode that is scattered mostly that way can be far off.", "Tunnelling between branches is in the conductivity, and is left out of the shares of the heat and of the medians.", "The heat capacity and the diffusivity too are the vibrations' alone.", "Wavevectors q are in the reciprocal axes of the conventional cell.", "The remaining notes are on the crystal's structure and ground state.", "In our tests on oxides, the gap in r²SCAN with a U missed measured ones by 0.5 eV on average, and was about as often too wide as too narrow.", "r²SCAN+U can choose the wrong magnetic order, or give one to a crystal that really has none."], "caution": "Some of these results are doubtful; see the notes after them.", "structure": {"cell": {"a": 4.057, "c": 15.214}, "sites": [["Sr", "4e", 0, 0, 0.3927], ["Co", "2a", 0, 0, 0], ["O", "4c", 0, 0.5, 0], ["Cl", "4e", 0, 0, 0.1799]], "relaxed_in": "r²SCAN+U (U = 2.3 eV on Co)", "starting_structure": "a calculated one from the Materials Project"}, "values": {"conductivity_W_per_m_K": 1.9, "conductivity_by_axis_W_per_m_K": {"a": 2.6, "b": 2.6, "c": 0.61}, "isotopically_pure_conductivity_W_per_m_K": 2.0, "conductivity_in_100_nm_grains_W_per_m_K": 1.7, "conductivity_by_axis_within_one_100_nm_grain_W_per_m_K": {"a": 2.3, "b": 2.3, "c": 0.55}, "frequency_below_which_heat_is_carried_in_100_nm_grains_cm-1": {"50%": 78, "90%": 299}, "percent_of_heat_by_the_lowest_three_branches_in_100_nm_grains": 62, "lattice_thermal_diffusivity_mm2_per_s": 0.87, "isochoric_heat_capacity_MJ_per_m3_K": 2.25, "heat_carriers": {"median_free_path_nm": 7.7, "median_speed_km_per_s": 2.9, "median_lifetime_ps": 2.8, "percent_of_heat_capacity_that_carries_half_the_heat": 1.7}, "heat_carriers_along_the_best_direction": {"median_speed_km_per_s": 2.7, "median_lifetime_ps": 2.5, "percent_of_heat_capacity_that_carries_half_the_heat": 1.1}, "heat_carriers_along_the_worst_direction": {"median_speed_km_per_s": 1.6, "median_lifetime_ps": 4.0, "percent_of_heat_capacity_that_carries_half_the_heat": 0.25}, "frequency_below_which_heat_is_carried_cm-1": {"50%": 74, "90%": 281}, "percent_of_heat_by_frequency_cm-1": {"0 to 50": 29, "50 to 100": 39, "100 to 150": 10, "150 to 200": 5, "200 to 250": 4, "250 to 300": 4, "300 to 350": 2, "350 to 400": 1, "400 to 450": 2, "over 450": 4}, "percent_of_heat_by_branch": {"1": 14, "2": 28, "3": 24, "4": 3, "5": 7, "6": 1, "7 to 21": 23}, "modes_that_carry_the_most_heat": [{"branch": 3, "at": "q = (1/15, 0, 0)", "equivalent_wavevectors": 4, "frequency_cm-1": 31, "speed_km_per_s": 5.6, "lifetime_ps": 16, "percent_of_heat": 4.7}, {"branch": 3, "at": "q = (1/15, 0, 1/3)", "equivalent_wavevectors": 8, "frequency_cm-1": 41, "speed_km_per_s": 4.7, "lifetime_ps": 5.7, "percent_of_heat": 2.6}, {"branch": 3, "at": "q = (2/15, 1/15, 1/3)", "equivalent_wavevectors": 16, "frequency_cm-1": 77, "speed_km_per_s": 5.1, "lifetime_ps": 3.4, "percent_of_heat": 2.5}, {"branch": 3, "at": "q = (1/15, 1/15, 1/3)", "equivalent_wavevectors": 8, "frequency_cm-1": 55, "speed_km_per_s": 5.5, "lifetime_ps": 4.1, "percent_of_heat": 2.1}, {"branch": 2, "at": "q = (1/15, 0, 0)", "equivalent_wavevectors": 4, "frequency_cm-1": 22, "speed_km_per_s": 4.0, "lifetime_ps": 14, "percent_of_heat": 2.0}, {"branch": 3, "at": "q = (1/15, 1/15, 0)", "equivalent_wavevectors": 4, "frequency_cm-1": 49, "speed_km_per_s": 6.0, "lifetime_ps": 6.1, "percent_of_heat": 1.8}, {"branch": 2, "at": "q = (1/15, 0, 1/3)", "equivalent_wavevectors": 8, "frequency_cm-1": 29, "speed_km_per_s": 3.4, "lifetime_ps": 7.8, "percent_of_heat": 1.8}, {"branch": 1, "at": "q = (1/15, 0, 0)", "equivalent_wavevectors": 4, "frequency_cm-1": 14, "speed_km_per_s": 2.6, "lifetime_ps": 27, "percent_of_heat": 1.7}], "heat_capacity_weighted_anharmonic_linewidth_percent_of_frequency": 7.2, "cubic_forces_at_classical_thermal_displacements_percent_of_harmonic": 24, "four_phonon_percent_of_heat_carrying_phonons_scattering": 17, "tunnelling_percent_of_conductivity": 15}, "ground_state": {"method": "r²SCAN+U", "program": "dft", "energy_above_hull_meV_per_atom": 0, "magnetic_order": "antiferromagnetic"}, "notes_on_the_results": {"notes": ["The forces are those of the antiferromagnetic state that was calculated, at 0 K. Its spins or orbitals then have less symmetry than the crystal, so the fit averages the force constants over their domains, and misses the harmonic forces by 0.9%. Heat that the spins carry is left out, and so is their scattering of phonons. That scattering would lower the lattice's part, above all where the spins are disordered. In our test at 300 K, MnF₂, MnO and MnTe, and NiO and Fe₂O₃ with a U, came out at 0.7 to 1.4 times their measured conductivities, but Cr₂O₃ at 3.4 times.", "The conductivity would be 22% higher without four-phonon scattering, and unchanged in the relaxation-time approximation.", "Our own correction for the longest sound waves, which phono3py's mesh samples poorly, gives 7% of the conductivity.", "The grains' walls are taken to scatter every phonon. The conductivity in grains includes 0.29 W/(m K) of tunnelling, which was calculated again with the walls' scattering added to the modes' widths. The values by axis within one grain include tunnelling.", "Tunnelling isn't calculated again for the mean values without four-phonon scattering and with one isotope of each element, but is held at 0.29 W/(m K).", "By the fitted force constants, the lowest optical mode at Γ is 92 cm⁻¹, moving the atoms mostly perpendicular to c, with 85% of its kinetic energy on Sr and 15% on Cl; and the lowest mode of the waves that double the cell, at the zone-boundary point q = (0, 0, 1), is 42 cm⁻¹, moving the atoms mostly perpendicular to c, with 59% of its kinetic energy on Sr, 20% on Co and 11% on O. A mode can be low because its atoms are heavy, so these shares needn't show which atom is held most loosely.", "At 600 K its phonons are strongly damped. Heat then also shifts their frequencies, which is left out, and can change the value by a third or more.", "A separate calculation of its harmonic spectrum, by frozen waves, found no imaginary mode at its own wavevectors."]}, "run_times": {"this_property": ["Drawing of randomly displaced supercells: 1 s on 4 vCPUs (Intel Xeon).", "r²SCAN+U single point, 54 runs (spin-polarised): from 36 s (56 atoms, 4 k-points) to 2.1 min (70 atoms, 9 k-points) on 16 vCPUs (AMD EPYC), summing to 59 min.", "PBEsol+U single point, 5 runs (14 atoms, spin-polarised): from 6 s (24 k-points, light settings) to 21 s (160 k-points) on 4 vCPUs (AMD EPYC), summing to 54 s.", "PBEsol+U search for the lowest filling of the orbitals, 2 runs (14 atoms, 15 k-points, spin-polarised, light settings): 5 to 34 s each on 4 vCPUs (AMD EPYC).", "PBEsol+U relaxation (14 atoms, 36 k-points, spin-polarised, 6 steps): 18 s on 4 vCPUs (AMD EPYC).", "PBEsol+U single point with band energies, 2 runs (14 atoms, 160 k-points, spin-polarised): 12 s (bands at 63 k-points) and 14 s (bands at 42 k-points) on 16 vCPUs (AMD EPYC).", "PBEsol+U single point with band energies (14 atoms, 160 k-points, bands at 17 k-points, spin-polarised): 23 s on 4 vCPUs (AMD EPYC).", "PBEsol+U DFPT permittivity and Born charges with their ground state (14 atoms, 75 k-points, further k-points of its own for the field's response, spin-polarised): 51 s on 16 vCPUs (AMD EPYC).", "phono3py and FourPhonon, phonon Boltzmann transport with three-phonon scattering and randomly sampled four-phonon processes, after a fit of force constants to given forces (7 atoms, 1,350 three-phonon q-points): 7.2 min on 16 vCPUs (AMD EPYC).", "Together these used 18 vCPU-hours."]}}